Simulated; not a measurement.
{"formula": "Tl2SbBr5", "space_group": "C2", "property": "electric field gradients and quadrupole couplings", "method": {"name": "r²SCAN+rVV10", "program": "dft", "known_error": "In our tests on 74 crystals, 83 quadrupole couplings of various elements lay typically 10% from the measured ones, and within 25% four times in five, though small ones can be far off."}, "notes": ["The gradients are for atoms at rest. Vzz is the tensor's principal value of largest size. A coupling is the size of eQVzz/h, for the isotope's tabulated quadrupole moment Q (Stone, IAEA, INDC(NDS)-0833, 2021). A site's number counts its element's sites in the structure's order.", "Spin–orbit coupling is left out, which can move the gradients at and beside Tl and Sb. In our tests it moved some heavy elements' by next to nothing, and Bi's in Bi₂Se₃ by over half.", "We haven't compared a gradient at Tl with measurement, so the known error doesn't cover it.", "The remaining notes are on the crystal's structure and ground state.", "Without spin–orbit coupling, the gap in r²SCAN+rVV10 of a halide of Tl or Pb is typically about 10% too narrow."], "caution": "The crystal's structure or ground state is in some doubt; see the notes after the results.", "structure": {"cell": {"a": 12.837, "b": 5.915, "c": 9.312, "beta": 117.64}, "sites": [["Tl", "4c", 0.2157, 0, 0.7204], ["Sb", "2a", 0, -0.0041, 0], ["Br", "2a", 0, 0.4385, 0], ["Br", "4c", 0.0455, 0.9948, 0.3221], ["Br", "4c", 0.2433, 0.0004, 0.1153]], "relaxed_in": "r²SCAN+rVV10", "starting_structure": "a calculated one from the Alexandria database"}, "values": {"sites": {"Tl": {"Vzz_1e21_V_per_m2": 3.39, "asymmetry": 0.61}, "Sb": {"Vzz_1e21_V_per_m2": 1.23, "asymmetry": 0.49, "isotope": "121Sb", "quadrupole_coupling_size_MHz": 16.2, "highest_NQR_line_MHz": 4.65}, "Br1": {"Vzz_1e21_V_per_m2": 45.0, "asymmetry": 0.25, "Vzz_axis": "along b (towards a neighbouring Sb)", "isotope": "79Br", "quadrupole_coupling_size_MHz": 336, "highest_NQR_line_MHz": 170}, "Br2": {"Vzz_1e21_V_per_m2": 24.1, "asymmetry": 0.32, "Vzz_axis": "towards a neighbouring Sb", "isotope": "79Br", "quadrupole_coupling_size_MHz": 180, "highest_NQR_line_MHz": 91.4}, "Br3": {"Vzz_1e21_V_per_m2": 20.4, "asymmetry": 0.29, "Vzz_axis": "towards a neighbouring Sb", "isotope": "79Br", "quadrupole_coupling_size_MHz": 153, "highest_NQR_line_MHz": 77.3}}}, "ground_state": {"method": "r²SCAN+rVV10", "program": "dft", "energy_above_hull_meV_per_atom": 78, "magnetic_order": "none"}, "notes_on_the_results": {"notes": ["By Löwdin's projections, Br1's p orbital along the axis of Vzz holds 1.49 electrons, and the two across it 1.89 each on average; Br2's p orbital along the axis of Vzz holds 1.63 electrons, and the two across it 1.88 each on average; Br3's p orbital along the axis of Vzz holds 1.66 electrons, and the two across it 1.84 each on average. These counts move charge from anions to cations, so they compare only between sites with like neighbours, and to about 0.03 electron. In our tests such counts followed large changes of a gradient, but not always those of about 10%.", "The remaining notes are on the crystal's structure and ground state.", "The crystal lies 78 meV per atom above another structure of this formula, one built by analogy with a form of Tl₂PuBr₅, in space group Pnma."]}, "run_times": {"this_property": ["r²SCAN+rVV10 single point with electric field gradients (8 atoms, 162 k-points): 21 s on 16 vCPUs (Intel Xeon).", "r²SCAN+rVV10 single point (8 atoms, 162 k-points): 14 s on 16 vCPUs (Intel Xeon).", "Together these used 9.3 vCPU-minutes."]}}